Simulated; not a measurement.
{"formula": "Hf5Sn2C3", "space_group": "R-3m", "property": "Mössbauer parameters", "of": {"nucleus": "119Sn"}, "method": {"name": "r²SCAN", "program": "dft", "known_error": "In our tests its isomer shifts missed 27 measured ones by 0.12 mm/s on average, and its splittings were typically a quarter off, and too large for tin(II)."}, "notes": ["The parameters are for atoms at rest. Velocities are for the γ ray of 23.87 keV. The splitting has the sign of eQVzz, for the excited level's tabulated quadrupole moment Q of −132 mb (Stone, IAEA, INDC(NDS)-0833, 2021).", "The isomer shift is against CaSnO₃ or SnO₂, from the density at the nucleus by a straight line that is fitted to the measured shifts of 27 sites. How well it ranks similar crystals hasn't been tested.", "Spin–orbit coupling is left out, which can move the gradients at and beside Hf and Sn. In our tests it moved some heavy elements' by next to nothing, and Bi's in Bi₂Se₃ by over half."], "structure": {"cell": {"a": 3.33, "c": 51.088}, "sites": [["Hf", "3a", 0, 0, 0], ["Hf", "6c", 0, 0, 0.1905], ["Hf", "6c", 0, 0, 0.2839], ["Sn", "6c", 0, 0, 0.0961], ["C", "3b", 0, 0, 0.5], ["C", "6c", 0, 0, 0.3602]], "relaxed_in": "r²SCAN", "starting_structure": "a calculated one, made by putting other elements into a structure from the Materials Project or the Crystallography Open Database and relaxing it with the learned potential PET-OMat"}, "values": {"sites": {"Sn": {"isomer_shift_mm_per_s": 2.0, "quadrupole_splitting_mm_per_s": 2.37, "Vzz_1e21_V_per_m2": -28.5, "asymmetry": 0, "Vzz_axis": "along c"}}}, "ground_state": {"method": "r²SCAN", "program": "dft", "energy_above_hull_meV_per_atom": 0, "magnetic_order": "none"}, "notes_on_the_results": {"notes": ["By Löwdin's projections, Sn's valence shell holds 1.40 s and 2.85 p electrons, of which the p orbital along the axis of Vzz holds 1.20 electrons, and the two across it 0.82 each on average. These counts move charge from anions to cations, so they compare only between sites with like neighbours, and to about 0.03 electron. In our tests such counts followed large changes of a gradient, but not always those of about 10%. In a few test crystals an s electron was worth about +3.6 mm/s of shift, and a p electron −0.4."]}, "run_times": {"this_property": ["r²SCAN single point with electric field gradients, 2 runs (10 atoms): 13 s (1,323 k-points) and 27 s (2,704 k-points) on 16 vCPUs (AMD EPYC).", "r²SCAN single point (10 atoms, 625 k-points): 67 s on 4 vCPUs (AMD EPYC).", "Together these used 15 vCPU-minutes."]}}